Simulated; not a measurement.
{"formula": "Sr2Ag2SeSF2", "space_group": "P4mm", "property": "relaxed structure and formation energy", "method": {"name": "r²SCAN", "program": "dft", "known_error": "On compounds other than oxides and halides in our tests, it missed measured formation enthalpies by 0.06 eV per atom and volumes by 1.6% on average. Its competing phases and elements may have used any of our builds. Put on one zero, their energies agreed within 0.13 meV per atom in nine of ten, but about one magnetic run in fifty ended in another state."}, "notes": ["A learned potential took the relaxation's first steps, and DFT finished it. No distortion of lower symmetry was looked for, except any that an order of spins or orbitals brings, so the crystal may be unstable against one.", "The hull is built from a list of measured and predicted phases of these elements, in the same method. Most of those were relaxed by a learned potential and then loosely by DFT, which in a few left the potential's cell as it was.", "In our tests the cohesive energies of 22 transition metals missed by 0.4 eV per atom on average, and a compound carries its elements' errors in proportion.", "A label such as Sr1 counts that element's sites, in the structure's order.", "Our list of phases has no other structure of this formula, so none was compared.", "r²SCAN puts Cu's and Ag's filled d levels too high, so such a compound's gap is typically 0.6 to 1.1 eV too narrow, and can close."], "structure": {"cell": {"a": 4.113, "c": 9.226}, "sites": [["Ag", "2c", 0.5, 0, 0], ["Sr", "1a", 0, 0, 0.3355], ["Sr", "1b", 0.5, 0.5, 0.6381], ["Se", "1a", 0, 0, 0.7975], ["S", "1b", 0.5, 0.5, 0.1881], ["F", "2c", 0.5, 0, 0.4876]], "relaxed_in": "r²SCAN", "before_relaxation": {"source": "a calculated one from the Open Quantum Materials Database", "space_group": "P4mm", "cell": {"a": 4.123, "c": 9.139}, "sites": [["Ag", "2c", 0.5, 0, 0], ["Sr", "1a", 0, 0, 0.3339], ["Sr", "1b", 0.5, 0.5, 0.6404], ["Se", "1a", 0, 0, 0.7971], ["S", "1b", 0.5, 0.5, 0.1871], ["F", "2c", 0.5, 0, 0.4876]]}}, "values": {"formation_energy_eV_per_atom": -2.265, "energy_above_hull_meV_per_atom": 1, "cohesive_energy_eV_per_atom": 4.34, "band_gap_eV": 1.6, "gap_is_direct": true, "least_direct_gap_eV": 1.6, "density_g_per_cm3": 5.75, "volume_Å3_per_atom": 19.51, "magnetic_order": "none", "dimensions_of_bonding": 3, "is_polar": true, "nearest_neighbours_Å": {"Sr–F": 2.48, "Ag–S": 2.69, "Ag–Se": 2.78}, "neighbours": {"Ag": "2 S at 2.69 Å, 2 Se at 2.78 Å and 4 Ag at 2.91 Å [AgS₂Se₂ tetrahedron, angles 95 to 116°]", "Sr1": "4 F at 2.49 Å and 4 S at 3.21 Å", "Sr2": "4 F at 2.48 Å and 4 Se at 3.26 Å", "Se": "4 Ag at 2.78 Å and 4 Sr at 3.26 Å", "S": "4 Ag at 2.69 Å and 4 Sr at 3.21 Å", "F": "4 Sr (2 at 2.48 and 2 at 2.49 Å)"}, "shortest_distances_of_other_pairs_Å": {"Ag–Sr": 3.72}, "lowest_mixture_of_other_formulas": [{"formula": "SrAgSF", "space_group": "P4/nmm", "share_of_atoms": 0.5, "formation_energy_eV_per_atom": -2.269, "structure_is_from": "the Materials Project"}, {"formula": "SrAgSeF", "space_group": "P4/nmm", "share_of_atoms": 0.5, "formation_energy_eV_per_atom": -2.264, "structure_is_from": "Alexandria"}], "energy_above_that_mixture_meV_per_atom": 1}, "notes_on_the_results": {"notes": ["Through its 2 Se and 2 S, Ag shares edges with 4 Ag and 4 Sr, and corners with 4 Ag (Ag–Se/S–Ag 95 to 100°) and 8 Sr. Through its 4 S and 4 F, Sr1 shares faces with 4 Sr, edges with 4 Ag and 4 Sr, and corners with 8 Ag and 4 Sr. Through its 4 Se and 4 F, Sr2 shares faces with 4 Sr, edges with 4 Ag and 4 Sr, and corners with 8 Ag and 4 Sr.", "The formation energy is relative to fcc Ag, fcc Sr (ferromagnetic in r²SCAN, unlike the real metal; the moments lower that metal by about 8 meV per Sr atom), trigonal Se, orthorhombic S₈ and F₂ molecules.", "No moments survive from a start with parallel spins.", "The band gap is direct, at Γ."]}, "run_times": {"relaxation_and_ground_state": ["The learned potential PET-MAD, first guess at the structure, which DFT may not use (8 atoms): 24 s on 4 vCPUs (AMD EPYC).", "r²SCAN single point, 2 runs (8 atoms): 14 s (256 k-points) and 15 s (64 k-points, spin-polarised) on 4 vCPUs (AMD EPYC).", "r²SCAN relaxation (8 atoms, 64 k-points, 5 steps): 12 s on 4 vCPUs (AMD EPYC).", "r²SCAN single point with band energies, 6 runs (8 atoms, 64 k-points): from 8 s (bands at 6 k-points) to 17 s (bands at 55 k-points) on 4 vCPUs (AMD EPYC), summing to 62 s.", "Together these used 8.5 vCPU-minutes."]}}